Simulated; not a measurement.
{"formula": "La3TiSb5", "space_group": "P6_3/mcm", "property": "Raman spectrum", "method": {"name": "harmonic modes at Γ, from force constants by displacements in r²SCAN+rVV10", "program": "The DFT code, with our own scripts for the modes and their symmetries", "known_error": "In our tests on 8 metals, half of 23 measured Raman lines were met within 2.1%, but three were 13 to 15% off."}, "notes": ["The lines' areas aren't calculated.", "The k-points can move a metal's low modes far: in our tests a denser mesh raised one by half in one metal, and made a large imaginary one real in another.", "The values leave out spin–orbit coupling."], "caution": "Some of these results are doubtful; see the notes after them.", "values": {"lines_allowed_by_symmetry": 10, "strongest_line_cm-1": null, "strongest_line_percent_of_area": null, "strongest_line_efficiency_1e-9_per_cm_per_sr": null, "total_efficiency_1e-9_per_cm_per_sr": null, "lines": [{"frequency_cm-1": 74, "symmetry": "E2g", "kinetic_energy_and_motion": "Sb 51%, La 49%"}, {"frequency_cm-1": 79, "symmetry": "E2g", "kinetic_energy_and_motion": "La 60%, Sb 40%"}, {"frequency_cm-1": 85, "symmetry": "E1g", "kinetic_energy_and_motion": "Sb 60%, La 40%"}, {"frequency_cm-1": 106, "symmetry": "E1g", "kinetic_energy_and_motion": "Sb 94%"}, {"frequency_cm-1": 117, "symmetry": "A1g", "kinetic_energy_and_motion": "La 97%"}, {"frequency_cm-1": 120, "symmetry": "E2g", "kinetic_energy_and_motion": "Sb 65%, La 35%"}, {"frequency_cm-1": 125, "symmetry": "E2g", "kinetic_energy_and_motion": "Sb 83%, La 17%"}, {"frequency_cm-1": 134, "symmetry": "E1g", "kinetic_energy_and_motion": "La 54%, Sb 46%"}, {"frequency_cm-1": 136, "symmetry": "A1g", "kinetic_energy_and_motion": "Sb 97%"}, {"frequency_cm-1": 152, "symmetry": "E2g", "kinetic_energy_and_motion": "Sb 60%, La 40%"}], "optical_modes_by_where_symmetry_allows_them": {"Raman": "2A1g + 3E1g + 5E2g", "infrared": "3A2u + 5E1u", "neither Raman nor infrared": "3A2g + B1g + 4B1u + 2B2g + 2B2u + 4E2u"}}, "structure": {"cell": {"a": 9.566, "c": 6.278}, "sites": [["La", "6g", 0.3819, 0, 0.25], ["Ti", "2b", 0, 0, 0], ["Sb", "4d", "1/3", "2/3", 0], ["Sb", "6g", 0.7518, 0, 0.25]], "relaxed_in": "r²SCAN+rVV10", "starting_structure": "a calculated one from the Materials Project"}, "ground_state": {"method": "r²SCAN+rVV10", "program": "dft", "energy_above_hull_meV_per_atom": 0, "magnetic_order": "none"}, "notes_on_the_results": {"notes": ["In r²SCAN+rVV10 the crystal has no gap, so any laser would be in resonance.", "A separate calculation of its harmonic spectrum, by frozen waves, found no imaginary mode at its own wavevectors."]}, "run_times": {"this_property": ["r²SCAN+rVV10 finite-difference Γ-point phonons with their ground state (18 atoms, 216 k-points): 14 min on 16 vCPUs (Intel Xeon)."]}}